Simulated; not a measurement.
{"formula": "V3O2F6", "space_group": "P-1", "property": "magnetocrystalline anisotropy and orbital moments", "method": {"name": "r²SCAN with spin–orbit coupling, by second variation with a local stand-in for r²SCAN's exchange–correlation kernel in the spins' response", "program": "dft", "known_error": "Our tests hardly cover such a crystal, and so don't give its error."}, "notes": ["Orbital moments are means over a site's atoms, within atomic spheres, in second variation, and positive where parallel to the atom's spin.", "The finest k-mesh has 512 points, with 144 empty bands and a smearing of 0.05 eV.", "The anisotropy is for 0 K, and includes the dipolar energy. We haven't tested the orbital moments against measurements.", "An element's sites are numbered as they come in the structure.", "The remaining notes are on the crystal's structure and ground state.", "In our tests on five chlorides and bromides, the gap in r²SCAN with a U was up to 1.5 eV too narrow. We have tested no fluoride, whose gap may be several eV too narrow.", "r²SCAN+U can choose the wrong magnetic order, or give one to a crystal that really has none."], "caution": "Some of these results are doubtful; see the notes after them.", "structure": {"cell": {"a": 4.663, "b": 5.412, "c": 10.187, "alpha": 83.27, "beta": 89.55, "gamma": 90.01}, "sites": [["V", "1a", 0, 0, 0], ["V", "1f", 0.5, 0, 0.5], ["V", "2i", 0.0152, 0.762, 0.743], ["V", "2i", 0.4748, 0.7724, 0.247], ["O", "2i", 0.1988, 0.96, 0.1773], ["O", "2i", 0.3162, 0.979, 0.6761], ["F", "2i", 0.1616, 0.7223, 0.9237], ["F", "2i", 0.1836, 0.2006, 0.4239], ["F", "2i", 0.2274, 0.4676, 0.6974], ["F", "2i", 0.2902, 0.4695, 0.194], ["F", "2i", 0.312, 0.1951, 0.9217], ["F", "2i", 0.323, 0.7146, 0.421]], "relaxed_in": "r²SCAN+U (U = 1 eV on V)", "starting_structure": "a calculated one from the Materials Project"}, "values": {"anisotropy_constant_MJ_per_m3": 0.065, "anisotropy_energy_meV_per_magnetic_atom": 0.017, "easy_axis": "[1 0.35 −0.52]", "hard_axis": "[−0.85 1 −0.23]", "direction_is_clear_of_the_known_error": false, "spin_magnetisation_T": 0.46, "orbital_moments_μB": {"spins along [1 0.35 −0.52]": {"V1": -0.039, "V2": -0.035, "V3": -0.036, "V4": -0.021}, "spins along [0.99 1 0.55]": {"V1": -0.027, "V2": -0.015, "V3": -0.036, "V4": -0.02}}}, "ground_state": {"method": "r²SCAN+U", "program": "dft", "energy_above_hull_meV_per_atom": 25, "magnetic_order": "ferromagnetic"}, "notes_on_the_results": {"notes": ["These values may be far off, even in sign, since it is an insulator whose V has 2 of one spin's d orbitals, and none of the other's, over 80% full.", "Spin–orbit coupling is added to the collinear state by second variation. In r²SCAN the spin moments within atomic spheres are V1 1.43, V2 1.54, V3 1.43, V4 0.98, O1 −0.10, O2 −0.06 μB. This calculation leaves out the U, so its moments and gap differ from the ground state's. Without spin–orbit coupling, and on a rough k-mesh, the gap is about 0.3 eV.", "The easiest direction comes out as [1 0.35 −0.52]. Spins along [0.99 1 0.55] cost 0.0173 meV per magnetic atom more, and along [−0.85 1 −0.23], the hardest, 0.0479. The barrier between the first two is K = 0.065 MJ/m³. K is less than semilocal functionals usually miss by in an insulator, so which direction is easier isn't settled.", "In meV per magnetic atom, the energy along [0.99 1 0.55] less that along [1 0.35 −0.52] is made of +0.0180 from spin–orbit coupling in second variation and −0.0008 from the dipolar fields of every atom's moment, an anion's too (without a sample's shape). Half the change in each element's spin–orbit energy is V +0.0167, O +0.0003, F +0.0011. That splits what two elements cause together equally between them, and would add up to the first part if second order were exact.", "The anisotropy field 2|K|/M would be 0.358 T and the hardness 0.63, but no field, magnetic hardness or energy product is given as a value, since K's sign isn't settled."]}, "run_times": {"this_property": ["r²SCAN single point with force-theorem magnetic anisotropy, 2 runs (22 atoms, 64 k-points, spin-polarised): 86 s and 3.9 min (512-point k-mesh for the non-self-consistent bands) on 16 vCPUs (AMD EPYC).", "pymatgen, Ewald sums of magnetic dipoles: 2 s on 4 vCPUs (AMD EPYC).", "Together these used 86 vCPU-minutes."]}}